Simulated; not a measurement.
{"formula": "YZrNi2", "space_group": "P2_1/m", "property": "plasma frequency and Fermi velocity", "method": {"name": "r²SCAN", "program": "The DFT code and BoltzTraP2 26.3.1", "known_error": "In our tests on 28 metals, its plasma frequencies missed the measured ones by 13% in the median and were mostly too high, most of all in the magnets Fe and FeSn, at 1.7 and 2.6 times the measured."}, "notes": ["BoltzTraP2 interpolated the bands from 2910 irreducible k-points. The sums over the Fermi surface are at 300 K, without spin–orbit coupling. The plasma frequency is Drude's, unscreened. All electrons are taken to have one mean free path λ, which isn't calculated. Correlations that make electrons heavier are left out."], "structure": {"cell": {"a": 5.126, "b": 4.277, "c": 7.016, "beta": 108.77}, "sites": [["Y", "2e", 0.2255, 0.25, 0.4269], ["Zr", "2e", 0.2173, 0.25, 0.9366], ["Ni", "2e", 0.6521, 0.25, 0.2483], ["Ni", "2e", 0.6593, 0.25, 0.8245]], "relaxed_in": "r²SCAN", "starting_structure": "a calculated one from the Alexandria database"}, "values": {"plasma_frequency_eV": 3.18, "rms_fermi_velocity_1e5_m_per_s": 3.19, "resistivity_times_mean_free_path_1e-16_ohm_m2": 16.7, "lowest_plasma_frequency_eV": 2.62, "highest_plasma_frequency_eV": 3.56, "resistivity_times_mean_free_path_along_best_axis_1e-16_ohm_m2": 14.2, "resistivity_times_mean_free_path_along_worst_axis_1e-16_ohm_m2": 21.7}, "ground_state": {"method": "r²SCAN", "program": "dft", "energy_above_hull_meV_per_atom": 7, "magnetic_order": "none"}, "notes_on_the_results": {"notes": ["The plasma frequency is 3.56 eV along b, 3.28 at 5° from a and 2.62 at 5° from the normal to the ab plane, with a root mean square of 3.18. On their own k-mesh, these sums have 0.69 states per eV and atom at the Fermi level.", "The resistivity times λ is 14.2 × 10⁻¹⁶ Ω m² along b, 15.9 at 5° from a and 21.7 at 5° from the normal to the ab plane, with a harmonic mean of 16.7."]}, "run_times": {"this_property": ["r²SCAN single point with band energies, 9 runs (8 atoms, 288 k-points): from 11 s (bands at 144 k-points) to 38 s (bands at 970 k-points) on 16 vCPUs (AMD EPYC), summing to 2.9 min.", "BoltzTraP2, band interpolation and Boltzmann transport, 4 runs (8 atoms): from 3 s (5 bands, 144 irreducible k-points) to 61 s (6 bands, 2,910 irreducible k-points) on 4 vCPUs (AMD EPYC), summing to 76 s.", "Together these used 51 vCPU-minutes."]}}